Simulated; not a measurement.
{"formula": "La2AgIrO6", "space_group": "R-3", "property": "band gap", "method": {"name": "HSE06, without phonons or spin–orbit coupling", "program": "The DFT code (and the DFT code for the ground state's spin–orbit coupling)", "known_error": "In our one test on a magnet of a 4d or 5d metal HSE06's gap was about 2 eV wider than the measured one, and in 44 magnetic insulators of 3d metals it missed by 0.7 eV on average."}, "notes": ["Whether the gap is direct is judged in the zone of the magnetic cell, which is twice as large as the crystal's primitive cell and folds its bands.", "HSE06 with spin–orbit coupling isn't set up here for magnets.", "Spin–orbit coupling, which is left out, may change this gap.", "An atomic sphere holds only a third to three quarters of a 4d or 5d ion's spin.", "The remaining notes are on the crystal's structure and ground state.", "The ground state's two gaps alone don't show whether spin–orbit coupling has inverted the bands.", "The magnetic orders were compared without spin–orbit coupling, which is strong on Ir, and can change which is lowest.", "r²SCAN can choose the wrong magnetic order, or give one to a crystal that really has none."], "caution": "Some of these results are doubtful; see the notes after them.", "values": {"band_gap_eV": 1.26, "gap_type": "indirect", "least_direct_gap_eV": 1.34, "band_gap_with_spin_orbit_eV": null, "sizes_of_the_largest_moments_within_atomic_spheres_μB": {"Ir": 0.92}}, "structure": {"cell": {"a": 6.017, "c": 13.226}, "sites": [["Ag", "3a", 0, 0, 0], ["La", "6c", 0, 0, 0.2594], ["Ir", "3b", 0, 0, 0.5], ["O", "18f", 0.0348, 0.288, 0.5832]], "relaxed_in": "r²SCAN", "starting_structure": "a calculated one from the Alexandria database"}, "ground_state": {"method": "r²SCAN", "program": "The DFT code, and the DFT code for spin–orbit coupling, in r²SCAN's locally collinear form", "energy_above_hull_meV_per_atom": 62, "band_gap_eV": 0.19, "band_gap_with_spin_orbit_eV": 0.32, "magnetic_order": "antiferromagnetic"}, "notes_on_the_results": {"notes": ["HSE06 can hold up moments and open a false gap in a compound of a 4d or 5d metal that is really a metal, as many ruthenates and molybdates are.", "The remaining notes are on the crystal's structure and ground state.", "The two runs' gaps are 0.32 eV with the coupling and 0.20 eV without it. The gap with the coupling is given as it stands, so its difference from the ground state's own gap includes the change of PAW data. With the coupling, single spins ended up to 90° from their starting order and axis, so its changes include that.", "With spin–orbit coupling, Ir's spin density can point many ways within each atom, and r²SCAN has no unique form for that. The run with it takes the locally collinear form, which follows the spin's direction at each point. The gap and Ir's spin can depend strongly on that choice, and on the code. The projected form, which is the DFT code's default and takes only the spin along one axis, tends to give narrower gaps, and the multicollinear form wider ones. None is known to be the most accurate."]}, "run_times": {"this_property": ["HSE06 single point with band energies, 2 runs (20 atoms, 30 k-points, bands at 8 k-points, spin-polarised): 96 s to 1.8 min each on 16 vCPUs (AMD EPYC)."]}}